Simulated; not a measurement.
{"formula": "LaVGe", "space_group": "P4/nmm", "property": "magnetic moments under pressure", "method": {"name": "r²SCAN, from cells of slightly less and more volume with the shape and atoms relaxed, at 0 K", "program": "dft", "known_error": "In our tests of r²SCAN on three strongly magnetic metals, the net moment's fall with pressure was within 12% of the measured one in two of them, but three times too small in YFe₂, and in 29 crystals whose d ln m/d ln V was 1 or more, another meta-GGA found no magnetic order in half, and typically differed by a factor of two in the rest."}, "notes": ["r²SCAN can give V, Cr or Mn moments that are too large, or that the real metal lacks, and may then make it far too soft. In one test, on ten metals in which a third or more of the atoms were of those elements and had at least 1 μB, three bulk moduli were 24 to 43% below the measured ones, and the rest within 18%.", "The remaining notes are on the crystal's structure and ground state.", "r²SCAN can give a metal moments that are too large, or that the real one lacks, and can choose the wrong order.", "r²SCAN's large moments on V made several metals' volumes over 5% too large in our tests."], "caution": "Some of these results are doubtful; see the notes after them.", "structure": {"origin_choice": 2, "cell": {"a": 4.048, "c": 8.278}, "sites": [["La", "2c", 0.25, 0.25, 0.3476], ["V", "2a", 0.75, 0.25, 0], ["Ge", "2c", 0.25, 0.25, 0.7968]], "relaxed_in": "r²SCAN", "starting_structure": "a guess, made by putting other elements into a structure that a learned potential had relaxed, and scaling its cell"}, "values": {"log_moment_slope_with_log_volume": 1.62, "hydrostatic_bulk_modulus_GPa": 56.6}, "ground_state": {"method": "r²SCAN", "program": "dft", "energy_above_hull_meV_per_atom": 141, "magnetic_order": "antiferromagnetic"}, "notes_on_the_results": {"notes": ["With 2% less and more volume (steps of 0.02 in ln V), and the shape and atoms relaxed, in the same magnetic order, the pressure changes by +1.17 and −1.09 GPa, which is a bulk modulus of 56.6 GPa. Each 1% of volume changes a by 0.29%, as a mean over directions in its plane, and c by 0.42%.", "The integral of the spin density's size, which is 0.89 μB per atom, changes by −3.39% when squeezed and by +3.09% when stretched, so d ln m/d ln V is 1.62.", "Its elastic constants didn't settle whether the structure is mechanically stable, and these results are for it with its symmetry kept.", "The remaining notes are on the crystal's structure and ground state.", "In its magnetic order, a distortion strains the crystal by up to 1.0%, which is averaged out in the structure that is given."]}, "run_times": {"this_property": ["r²SCAN relaxation in a fixed cell, 7 runs (12 atoms, 324 k-points, spin-polarised): from 1.8 min to 4.7 min (both of those: 3 steps) on 16 vCPUs, summing to 22 min."]}}